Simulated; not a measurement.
{"formula": "Ca3Al3NbSi2O14", "space_group": "P321", "property": "orbital make-up of the electronic states", "method": {"name": "r²SCAN, with Löwdin's projections of the states", "program": "our DFT code", "known_error": "In our tests on 61 crystals, our DFT code and VASP agreed within 0.05 eV on a centre and 1 point on a share nine times in ten, but another choice of orbitals often changes a share by 10 to 60% of itself, and typically moves a centre by 0.1 eV, or by 0.3 for an early metal's d and 0.7 for a metal's p."}, "notes": ["Our DFT code projects the states on free atoms' orbitals, made orthogonal by Löwdin's method, and our own script averages over energy, so counts and shares are approximate.", "A shell's centre is the mean energy of the middle 80% of its filled states, over all its element's atoms, and its marks are the means around their 10% and 90% points. Its count includes its share of the bonds, so a formally empty shell has one too.", "What a shell has below the lowest energy that is counted, as in the 2s bands of N, O and F, is left out, so its count can be short.", "Energies are from the valence-band top, and states are counted down to −12 eV. A shell may have gaps between its marks, so its centre is a mean and needn't be a level. Weight in a distant band can pull a mark far out, and the centre too.", "The shares of the highest filled and the lowest empty state are means over any states that are degenerate with them. Those within 0.3 eV can differ, since a flatter band nearby can outweigh that state.", "The rest of the states lies in shells that aren't named, such as most elements' outer s, or in no orbital, as between the atoms. Most metals' empty p shells aren't projected on, so their neighbours' counts and shares take in part of that weight.", "The empty d shell of Ca is projected on for the shares, and not for the counts.", "The d shell of Ca is wide enough to take in part of the neighbours' states, so its weight in the filled states can be too high.", "The remaining notes are on the crystal's structure and ground state.", "In a wide-gap oxide of Ti, V, Nb, Ta, Mo or W, the gap in r²SCAN is typically 0 to 15% below the measured edge of absorption, by our tests."], "values": {"filled_shells": {"Al 3p": {"electrons_per_atom": 0.7, "centre_eV": -3.5, "lower_mark_eV": -5.1, "upper_mark_eV": -1.7}, "Nb 4d": {"electrons_per_atom": 2.5, "centre_eV": -3.55, "lower_mark_eV": -4.8, "upper_mark_eV": -1.6}, "Si 3p": {"electrons_per_atom": 0.9, "centre_eV": -3.86, "lower_mark_eV": -5.2, "upper_mark_eV": -1.7}, "O 2p": {"electrons_per_atom": 5.2, "centre_eV": -2.16, "lower_mark_eV": -4.7, "upper_mark_eV": -0.4}}, "shares_within_0.3_eV_of_the_valence_band_top_percent": {"O 2p": 95, "Ca 3d": 2, "Si 3p": 1, "Nb 4d": 1, "the rest": 2}, "shares_within_0.3_eV_of_the_conduction_band_bottom_percent": {"Nb 4d": 71, "O 2p": 19, "Al 3p": 2, "Ca 3d": 1, "the rest": 6}, "shares_of_the_highest_filled_state_percent": {"O 2p": 97, "Ca 3d": 1, "the rest": 1}, "shares_of_the_lowest_empty_state_percent": {"Nb 4d": 71, "O 2p": 14, "Al 3p": 5, "Ca 3d": 2, "the rest": 8}}, "structure": {"cell": {"a": 8.01, "c": 4.912}, "sites": [["Ca", "3e", 0.4232, 0, 0], ["Al", "3f", 0.7435, 0, 0.5], ["Nb", "1a", 0, 0, 0], ["Si", "2d", "1/3", "2/3", 0.4558], ["O", "2d", "1/3", "2/3", 0.7812], ["O", "6g", 0.0904, 0.2269, 0.7579], ["O", "6g", 0.155, 0.6835, 0.3197]], "relaxed_in": "r²SCAN", "starting_structure": "a calculated one from the Materials Cloud three-dimensional crystals database, as copied in the data set Massive Atomic Diversity"}, "ground_state": {"method": "r²SCAN", "program": "our DFT code", "energy_above_hull_meV_per_atom": 17, "magnetic_order": "none"}, "run_times": {"this_property": ["Our DFT code, r²SCAN single point with density of states, 2 runs (23 atoms, 80 k-points, 704-point k-mesh for the density of states): 20 to 51 s each on 16 vCPUs (AMD EPYC).", "Of these, the runs added for the analysis of the shells used 5.3 vCPU-minutes.", "Of these, the runs added for the analysis of the band edges used 14 vCPU-minutes."]}}